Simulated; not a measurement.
{"material": "amorphous Ta₆₅Ga₃₅ oxide", "nominal_atomic_percent": {"Ga": 11.11, "O": 68.25, "Ta": 20.63}, "how_its_cells_were_made": "The learned potential PET-MAD-S 1.6 cooled 6 melts of about 101 atoms (starting temperature 3900 to 4500 K) at 85 to 98 K/ps, with its pressure corrected to DFT's, to 45% of their starting temperature, and then to 300 K in a few ps. VASP, in r²SCAN+rVV10 without spin, then relaxed each glass's atoms and volume at 0 K. Springs kept the hot anions from pairing. So fast a quench leaves more disorder than a real glass has, and the composition may really crystallise or unmix.", "cell": "Number 6 of 6. One cell's values scatter about the glass's.", "atoms_in_the_cell": {"Ga": 11, "O": 69, "Ta": 21}, "structure": {"method": "A learned potential's quench, last relaxed in r²SCAN+rVV10 by our DFT code.", "cubic_cell_side_angstrom": 11.337, "positions_angstrom": {"Ga": [[10.05, 4.8, 7.19], [0.1, 10.72, 6.93], [3.94, 0.04, 0.37], [6.84, 4.47, 5.93], [9.96, 4.4, 9.97], [7.5, 5.61, 8.76], [5.72, 4.58, 1.81], [10.05, 7.92, 5.21], [6.7, 8.61, 8.11], [8.63, 3.56, 1.07], [9.26, 2.07, 7.72]], "O": [[1.3, 2.37, 2.43], [8.43, 0.5, 4.43], [8.14, 4.96, 7.15], [1.2, 0.5, 8.05], [2.4, 7.76, 0.07], [9.76, 0.38, 7.12], [6.32, 9.93, 9.22], [6.28, 0.91, 10.44], [8.39, 9.18, 7.42], [1.79, 2.3, 10.4], [8.06, 4.43, 10.04], [4.25, 1.13, 7.84], [3.1, 6.4, 2.3], [5.18, 8.26, 7.15], [10.79, 1.58, 4.14], [7.35, 0.13, 1.27], [3.05, 0.88, 3.63], [5.13, 9.98, 0.43], [7.86, 7.38, 8.89], [11.28, 6.91, 4.35], [7.56, 9.42, 4.78], [0.5, 5.73, 2.31], [10.17, 9.71, 5.48], [7.71, 8.73, 0.06], [7.4, 3.19, 4.76], [9.67, 3.03, 6.16], [2.08, 4.43, 0.62], [9.85, 4.35, 3.84], [3.63, 5.51, 6.81], [9.94, 6.9, 6.73], [1.77, 2.51, 5.61], [11.06, 9.19, 7.95], [2.2, 4.96, 4.53], [2.83, 3.34, 7.98], [5.16, 8.11, 4.34], [5.72, 5.87, 8.56], [5.16, 3.37, 9.71], [6.77, 3.44, 0.78], [7.03, 8.88, 2.46], [1.11, 11.15, 5.42], [3.18, 5.61, 9.73], [8.93, 5.27, 1.53], [11.14, 1.21, 0.6], [4.94, 3.51, 3.06], [9.4, 10.51, 2.15], [0.52, 4.9, 6.77], [7.48, 2.23, 8.35], [9.07, 10.76, 10.79], [5.93, 0.18, 3.34], [5.02, 1.7, 5.23], [8.97, 2.2, 2.3], [1.46, 8.47, 2.85], [10.67, 3.85, 0.22], [10.13, 7.96, 10.28], [3.25, 0.14, 10.03], [10.16, 5.87, 8.86], [2.57, 10.66, 1.33], [6.12, 6.08, 5.39], [9.9, 7.73, 1.83], [4.86, 5.5, 0.49], [4.45, 1.48, 1.32], [5.58, 3.62, 7.02], [2.78, 7.44, 5.15], [0.04, 9.72, 0.48], [6.48, 6.04, 2.65], [6.95, 0.21, 6.73], [8.65, 2.13, 11.05], [10.32, 3.28, 8.58], [8.72, 7.03, 4.15]], "Ta": [[6.73, 10.33, 10.98], [9.78, 7.89, 8.37], [1.64, 9.12, 1.15], [4.53, 7.15, 5.85], [4.29, 4.68, 8.59], [1.3, 1.27, 4.31], [9.4, 0.67, 0.84], [3.09, 5.95, 0.38], [4.69, 1.64, 3.18], [5.7, 1.67, 6.89], [10.08, 6.03, 2.8], [1.79, 6.66, 3.64], [2.55, 1.39, 8.88], [9.58, 8.9, 0.43], [6.85, 2.62, 10.21], [9.2, 2.67, 4.29], [2.1, 4.26, 6.27], [8.46, 10.61, 6.01], [0.93, 2.85, 0.68], [6.84, 7.48, 3.69], [7.55, 10.65, 3.05]]}}, "density": {"method": "The volume that VASP's r²SCAN+rVV10 gave after the learned potential's quench.", "known_error": "It was 4% from the measured density (root mean square) in 45 oxide glasses and dense films.", "g_per_cm3": 6.46}, "thermal_conductivity": {"method": "Calculated by the harmonic theory of Allen and Feldman, in r²SCAN+rVV10 without spin, by our plane-wave PAW DFT code. That relaxed the cell's atoms again at its volume, to 0.003 eV/Å, and found its force constants by perturbation theory, at 500 eV and Γ. They were interpolated to 4×4×4 wavevectors, with the long-ranged forces of the Born charges. A mode's diffusivity sums its couplings to the others by the heat flux, and we gave that sum's delta function a Gaussian's standard deviation of 1.1 meV, which is four spacings of the lower half of the modes. The modes have Bose–Einstein statistics, and the structure is frozen at every temperature. Anharmonicity, the long free paths of sound waves, any electrons' heat and a film's interfaces are left out.", "known_error": "It usually reads low, and it failed its check on films. For about 55 bulk oxide glasses at room temperature, it gave a median 0.8 of the measured value, and 0.65 to 1.1 for eight in ten. About a quarter of those were measured as diffusivities, which we multiplied by our own heat capacities. For 19 oxide and nitride films the median was 0.8 too, but that range was 0.5 to 1.6, and it predicted the changes between one laboratory's films no better than assuming none. In–Zn and In–Ga–Zn oxides read 0.45 to 0.75, and no oxide of Hf or Zr could be checked. Other temperatures are nearly unchecked, and the cold values can be much lower still, as Si₃N₄'s was at 100 K.", "at_300_k_w_per_m_k": 0.635, "along_x_y_and_z_at_300_k_w_per_m_k": [0.598, 0.589, 0.719], "by_temperature_w_per_m_k": {"100 K": 0.353, "150 K": 0.462, "200 K": 0.538, "250 K": 0.593, "300 K": 0.635, "400 K": 0.691, "500 K": 0.725, "600 K": 0.746}}, "dielectric_response": {"method": "Perturbation theory in r²SCAN+rVV10 by our DFT code, on a shifted 2×2×2 mesh, with the ions' part from the harmonic modes at Γ. One soft mode can dominate that part in a cell.", "known_error": "These weren't themselves checked against measurements. In 356 oxide cells both constants were a median 2% above those of a method in VASP, whose static constant erred by about 25% against measured oxides. That one was 1.6 to 1.8 times too high for five of nine films with much La or Zr, and only 0.4 to 0.6 of the four highest measured constants, those of Nb₂O₅, SrTa₂O₆, LaLuO₃ and a bismuth borate.", "electronic_dielectric_constant": 3.76, "static_dielectric_constant": 16.2, "mean_born_charges_e": {"Ga": 3.2, "O": -2.3, "Ta": 5.89}}, "run_times": ["r²SCAN+rVV10 relaxation, perturbation theory with a field and Allen–Feldman sums in our DFT code (101 atoms): 637 s on 16 vCPUs (AMD EPYC)."]}